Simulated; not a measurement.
{"formula": "Sr3In2Sn9", "space_group": "Immm", "property": "optical response and colour of a metal", "method": {"name": "r²SCAN", "program": "dft", "known_error": "In our tests on 21 metals, its reflectance near 633 nm missed the measured one by 4 percentage points in the median, but by 19 to 28 in copper, TiN and AuAl₂, and in an earlier test by 38 in VN."}, "notes": ["The spectrum is that of independent particles, without local fields or spin–orbit coupling. The free electrons' damping isn't calculated, but taken as 0.1 eV. The transitions between bands are smeared by 0.1 eV, and their lifetimes, which would smooth peaks and dips, are left out.", "A reflectance is a flat surface's at normal incidence, and the colour is that of its mirror reflection in daylight. They and ε are means over polarisations. The film is free-standing and has that mean ε, and the sunlight is AM1.5G. The sphere is far smaller than the wavelength, and a value for a range is a mean over photon energy.", "The lowest plasmon is taken as the first energy at which ε₁ rises through zero with an ε₂ under 2, or under 5 if that zero is sharp. The strongest peak of energy loss can lie far higher. Over 8 eV ε₁ often grazes zero, so the plasmon can be many eV wide, and another zero could have counted. Its energy hasn't been tested against measurement.", "The remaining notes are on the crystal's structure and ground state.", "r²SCAN puts grey tin, the reference for Sn, about 0.1 eV per atom too far below white tin, the metal (against the real difference in Mehl et al., arXiv:2010.07168). So a metal's formation energy can be about 0.1 eV too high for each Sn atom, as our fit to measured intermetallics also finds, with a wide scatter. That changes its energy above the hull only where elemental Sn is a competing phase."], "values": {"unscreened_plasma_energy_of_free_electrons_eV": 4.15, "least_unscreened_plasma_energy_over_polarisations_eV": 3.34, "polarisation_of_plasmon_and_onset": "along a", "lowest_plasmon_eV": 11.91, "interband_onset_eV": null, "reflectance_percent": {"450 nm": 67, "550 nm": 68, "633 nm": 67, "650 nm": 68}, "permittivity_at_633_nm": {"ε1": -12, "ε2": 27}, "interband_ε2": {"0.5 eV": 100, "0.75 eV": 71, "1 eV": 54, "1.25 eV": 40, "1.5 eV": 34, "2 eV": 26, "3 eV": 14, "5 eV": 3.8}, "plasmonic_quality_−ε1/ε2_at_633_nm": 0.44, "colour_CIELAB": {"L*": 86, "a*": -1, "b*": 0, "C*": 1}, "sunlight_absorbed_by_an_opaque_piece_percent": 30, "daylight_through_a_10_nm_film_percent": 16, "width_of_hyperbolic_range_eV": 0.0, "absorption_of_a_small_sphere_in_water_um2_per_um3": {"400 to 700 nm": 11, "700 to 1350 nm": 3.4}, "mean_interband_ε2_from_800_to_2500_nm": 57}, "structure": {"cell": {"a": 5.422, "b": 11.405, "c": 13.724}, "sites": [["Sr", "2a", 0, 0, 0], ["Sr", "4i", 0, 0, 0.3008], ["In", "4h", 0, 0.177, 0.5], ["Sn", "2d", 0.5, 0, 0.5], ["Sn", "8l", 0, 0.272, 0.1414], ["Sn", "8l", 0, 0.3661, 0.3464]], "relaxed_in": "r²SCAN", "starting_structure": "a calculated one from the Alexandria database"}, "ground_state": {"method": "r²SCAN", "program": "dft", "energy_above_hull_meV_per_atom": 126, "magnetic_order": "none"}, "notes_on_the_results": {"notes": ["The free electrons' plasma energy is 4.15 eV (5.0 along a, 3.3 along b and 3.9 along c). The plasmon is given for light polarised along a, where the crystal conducts best. With the transitions between bands, the lowest plasmon lies at 11.91 eV, where that polarisation's ε₁ rises through zero and ε₂, with the free electrons' part, is 0.20.", "For light polarised along a, the ε₂ of the transitions between bands is already over 1 at 0.3 eV, the lowest energy that is looked at, so no onset is given. A clear window, in which it stays under 1 just above the plasmon, is looked for only where the plasmon lies under 5 eV.", "At 633 nm, by axis, ε is −18 + 23i along a, −13 + 32i along b and −4.1 + 25i along c. Depending on the polarisation, it reflects 73% along a, 69% along b and 60% along c, a contrast of 12 points by the unrounded values.", "The absorption of a small sphere of it in water has no strong, clear peak between 0.5 and 5 eV, but rises to 101 μm² per μm³ by 5 eV. The sphere's plasmon needs ε₁ near −3.5 and a small ε₂.", "From 0.70 eV to 0.80 eV, ε₁ is negative for one polarisation and positive for another. But to count as hyperbolic it has to be larger in size than ε₂ in both, and no such range is 0.05 eV wide. Within that stretch it comes nearest at 0.74 eV, where ε is −66 + 98i along a, 1.0 + 72i along b and −9.8 + 58i along c."]}, "run_times": {"this_property": ["r²SCAN single point with independent-particle optics (14 atoms, 144 k-points, 223 bands, k·p interpolation between the k-points): 6.0 min on 4 vCPUs (Intel Xeon)."]}}